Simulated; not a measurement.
{"step": "CH3CHCH* → CH2CHCH* + H*", "face": "Ir(100)", "about": "Part of a network of reactions for the thermal atomic layer deposition of Ir on itself. The slab was cut from the crystal at rev-vdW-DF2's lattice (a = 3.859 Å), and is 7.7 Å thick, with its lowest 60% of atoms held. In rev-vdW-DF2 its surface energy is 22% above that of the lowest face that was tried, (111). In rev-vdW-DF2's tests of this slab with Cl, CO and an adatom, a finer k-mesh than the energies' moved an energy of adsorption by up to 0.009 eV (0.5%), a wider cell (where the site was the same) by 0.02 eV (0.9%), and more held layers by 0.06 eV (3.3%), where the percentages are of those energies' mean size. This face is as it was cut. A real clean Ir(100) takes on a denser, nearly hexagonal top layer, which many adsorbates undo, and which wasn't calculated.", "method": "Plane-wave PAW DFT in our DFT code. rev-vdW-DF2 made the structures and vibrations, from starts that learned potentials proposed, and r²SCAN+rVV10, optB88-vdW and RPBE are single points on those structures. optB88-vdW is close kin to rev-vdW-DF2, so their agreement shows little, and RPBE has no dispersion, so it binds large fragments too weakly. A star marks what is adsorbed. Each fragment is alone in its cell on a clean face, where a film that grows is crowded and rough. Energies are electronic, with no zero-point energy unless they say so. The slab is Ir80, with its lowest 48 atoms held, in a cell of 1.19 nm² by 25 Å, with a dipole correction. Its k-mesh is 2×2 shifted for structures and 3×3 shifted for energies, which are extrapolated from a Gaussian smearing of 0.2 eV. Each energy had a search for lower electronic states. rev-vdW-DF2's also tested for a magnet, and the other methods have spin only where it found one. Wavenumbers are with the slab held still, so by the reduced mass the stretch of a bond to one of its atoms is too low, by up to about half where that atom is much the lighter. Reactants and products are each at their lowest found, and apart, from runs that aren't among those timed here. Atoms count as bonded within 1.22 times the sum of their covalent radii plus 0.1 Å, and hollows of different stacking aren't told apart.", "search": "The learned potential PET-MAD began 18 scans and 40 guesses with the bonds half made, and refined the lowest, which it also tried at 24 other places. Another learned potential climbed from 32 copies of the lowest tops. DFT tried 3 of the lowest paths, and a lower one may exist. Moves between sites and conformers are taken to be faster than the step. One calculator jumped between all these structures, which is the likely cause of any warning on its trajectory's energy.", "known_errors": ["Against 15 barriers of small molecules on Ru, Rh, Ir and NiAl, derived from measurements (three are those of functionals that match molecular beams, one of them RPBE), the mean absolute error was 0.41 eV (46% of the mean size) in rev-vdW-DF2, 0.50 (55%) in r²SCAN+rVV10, 0.35 (39%) in optB88-vdW and 0.16 (18%) in RPBE. On average rev-vdW-DF2 put the 7 from the gas 0.56 eV (77%) too low, the 5 splittings on the surface 0.29 eV (31%) too low and the 3 recombinations 0.28 eV (22%) too high. In rev-vdW-DF2, 29 differences between them of over 0.2 eV (0.87 on average) were 58% off, and 86% had the right sign. So rev-vdW-DF2 missed our pass mark (0.2 eV and 25%, with differences under 50% off and 85% right in sign). RPBE met it. Trends between faces are barely tested. No measured case had a halogen, a precursor or a large ligand, or was on Mo or a silicide.", "A random 162 steps were searched again on PET-MAD alone, about three times as hard and from another seed. In rev-vdW-DF2 its top was over 0.1 eV lower (about 14% of a typical barrier) in 24, and that much higher in 11. Only 10 of the lower ones were converged saddles that lead to the products, and those were at most 0.5 eV lower.", "As a test of the program alone, VASP made r²SCAN+rVV10 single points on the same structures for 1099 steps of smaller fragments without spin. Its barriers differed from our DFT code's by a mean 0.004 eV (0.6% of their mean size), and by at most 0.03."], "outcome": "The top is a saddle that was converged on DFT's forces, with a negative curvature along its mode. DFT relaxations from its two sides gave the structures before and after it. Those could stop at 0.05 eV/Å, so either may be a shelf and no true minimum.", "top_above_the_reactants_eV": {"rev-vdW-DF2": 0.39, "r²SCAN+rVV10": 0.43, "optB88-vdW": 0.45, "RPBE": 0.55, "range": "0.16 eV, 35% of their mean size (0.06 eV without RPBE)"}, "reaction_energy_eV": {"rev-vdW-DF2": -0.63, "r²SCAN+rVV10": -0.77, "optB88-vdW": -0.55, "RPBE": -0.39, "range": "0.38 eV, 65% of their mean size (0.22 eV without RPBE)", "signs": "agree"}, "rates": {"about": "By transition-state theory, at kT/h over the highest in free energy of the top and the two sides, with no tunnelling, diffusion or count of equivalent paths. Where two fragments meet, a constant is per site, and is to be multiplied by both coverages. The adsorbate's atoms vibrate harmonically on a rigid slab, with imaginary modes and those under 50 cm⁻¹ raised to that, which understates the entropy of what is loosely bound.", "°C": [200, 300, 400], "forward": {"rev-vdW-DF2_zero_point_change_to_the_top_eV": -0.1, "rev-vdW-DF2_prefactor_over_the_top_at_300_°C_per_s": "1.3e+12", "log10_rate_constant_per_s": {"rev-vdW-DF2": [9.0, 9.6, 10.0], "r²SCAN+rVV10": [8.5, 9.2, 9.6], "optB88-vdW": [8.3, 9.0, 9.5], "RPBE": [7.3, 8.2, 8.8], "range": [1.7, 1.4, 1.2], "range_without_RPBE": [0.7, 0.6, 0.5]}}, "backward": {"rev-vdW-DF2_zero_point_change_to_the_top_eV": 0.02, "rev-vdW-DF2_prefactor_over_the_top_at_300_°C_per_s": "7.2e+12", "log10_rate_constant_per_s": {"rev-vdW-DF2": [1.7, 3.7, 5.1], "r²SCAN+rVV10": [-0.2, 2.1, 3.7], "optB88-vdW": [1.9, 3.9, 5.2], "RPBE": [2.5, 4.4, 5.7], "range": [2.7, 2.3, 2.0], "range_without_RPBE": [2.1, 1.8, 1.5]}}}, "in_rev-vdW-DF2": {"apart": {"CH3CHCH*": "C to 2 Ir (×2); H to 1 Ir", "CH2CHCH*": "C to 2 Ir (×2); C to 1 Ir; H to 1 Ir", "H*": "H to 2 Ir"}, "along_the_path": {"before": {"eV_against_the_top_on_the_structures_mesh": -0.19, "parting_C5–H8_Å": 1.13, "bonded": "C to 2 Ir; C to 1 Ir"}, "top": {"eV_against_the_top_on_the_structures_mesh": 0.0, "parting_C5–H8_Å": 1.38, "bonded": "C to 2 Ir; C to 1 Ir (×2); H to 1 Ir"}, "after": {"eV_against_the_top_on_the_structures_mesh": -0.53, "parting_C5–H8_Å": 2.32, "bonded": "C to 2 Ir; C to 1 Ir (×2); H to 2 Ir"}}, "at_the_top": {"bonds_to_the_slab_Å": {"C1–Ir(s)": [2.06, 2.1], "C3–Ir(s)": [2.21], "C5–Ir(s)": [2.3], "H8–Ir(s)": [1.73]}, "own_bonds_Å": {"C1–H2": 1.1, "C1–C3": 1.5, "C3–H4": 1.1, "C3–C5": 1.5, "C5–H6": 1.1, "C5–H7": 1.1, "C5–H8": 1.38}, "bader_charge_e": -0.2, "bader_charges_e": {"C1": -0.26, "H2": 0.06, "C3": -0.07, "H4": 0.04, "C5": -0.12, "H6": 0.06, "H7": 0.06, "H8": 0.03}, "work_function_eV": {"clean": 5.81, "with_it": 5.11}, "d_band_centre_of_the_bonded_atoms_when_clean_eV": -2.02, "largest_move_of_a_slab_atom_Å": 0.11, "wavenumbers_cm-1": "611i 162 192 305 394 430 494 574 594 725 827 887 930 1045 1097 1109 1137 1253 1386 1732 2915 2947 2950 3032", "structure_Å": "C1 0.00 0.00 1.58; H2 0.01 -0.71 2.42; C3 0.30 1.43 1.91; H4 1.13 1.54 2.63; C5 -0.89 2.27 2.27; H6 -0.60 3.12 2.91; H7 -1.73 1.72 2.73; H8 -1.41 3.27 1.48; Ir(s) -1.43 -0.45 0.09; Ir(s) 1.27 -0.49 0.03; Ir(s) 1.23 2.23 0.07; Ir(s) -1.52 2.28 0.07"}}, "run_times": ["a search for a fragment's poses with the learned potential PET-MAD (88 atoms): 588 s on 16 vCPUs (AMD EPYC).", "a search for a step's saddles with the learned potential PET-MAD (88 atoms): 1,166 s on 16 vCPUs (AMD EPYC).", "rev-vdW-DF2 search for a saddle and its ends in our DFT code, with the learned potential PET-MAD choosing the steps (88 atoms): 2,622 s on 16 vCPUs (AMD EPYC).", "rev-vdW-DF2 relaxation of a slab in our DFT code (80 atoms): 58 s on 16 vCPUs (Intel Xeon).", "rev-vdW-DF2 single point on a slab in our DFT code, with a search for lower electronic states, 3 runs (80 to 88 atoms): 29 to 641 s each on 16 vCPUs (AMD EPYC).", "r²SCAN+rVV10 single point on a slab in our DFT code, with a search for lower electronic states, 2 runs (80 to 88 atoms): 193 to 252 s each on 16 vCPUs (AMD EPYC).", "optB88-vdW single point on a slab in our DFT code, with a search for lower electronic states, 2 runs (80 to 88 atoms): 49 to 120 s each on 16 vCPUs (AMD EPYC).", "RPBE single point on a slab in our DFT code, with a search for lower electronic states, 2 runs (80 to 88 atoms): 56 to 112 s each on 16 vCPUs (AMD EPYC).", "searches for saddles and their ends with a learned potential, and not DFT (88 atoms): 21 s on one shared H100.", "rev-vdW-DF2 force constants of an adsorbate by finite differences in our DFT code, 2 runs (88 atoms): 880 to 916 s each on 16 vCPUs (AMD EPYC, Intel Xeon)."]}